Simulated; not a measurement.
{"formula": "Na2WO4", "space_group": "Fd-3m", "property": "the electronic and static permittivities, Born charges and optical vibrations at Γ", "method": {"name": "the dielectric response, starting from the crystal as relaxed in PBE", "program": "our DFT code", "run_in": "PBE", "as_run": ["Our DFT code calculated the response to a field and the vibrations at Γ by perturbation theory in PBE, for the relaxed crystal."], "by_quantity": ["birefringence: PBE, of the electrons alone, at long wavelengths; in size", "refractive index: PBE, of the electrons alone, at long wavelengths"], "in_general": "Perturbation theory gives the electronic permittivity and, except in most magnets, the Born charges. Where it can't take the ground state's functional, another stands in. Harmonic vibrations give the ions' part. Against measurements, r²SCAN's electronic permittivity was typically 5% off (HSE06's 2%), at worst 31% high or 66% low, and the top frequency 3%. Across 120 crystals, r²SCAN's static permittivity was typically 4% off below 20, and 21% above. Our DFT code gives the electrons' response and force constants. A repeat uses VASP. Our own scripts take slopes where runs give only forces or Berry phases, impose symmetry and sum rules, find the modes, and apply Gonze and Lee's formulas."}, "notes": ["Our DFT code calculated the response to a field and the vibrations at Γ by perturbation theory in PBE, for the relaxed crystal."], "values": {"electronic_permittivity": 2.79, "static_permittivity": 6.4, "refractive_index": 1.671, "birefringence": 0, "lowest_optical_vibration_at_Γ_in_cm⁻¹": 86, "highest_vibration_at_Γ_without_the_longitudinal_shift_in_cm⁻¹": 906, "highest_vibration_at_Γ_with_the_longitudinal_shift_in_cm⁻¹": 906}, "structure": {"origin_choice": 2, "cell": {"a": 9.241}, "sites": [["Na", "16c", 0, 0, 0], ["W", "8b", 0.375, 0.375, 0.375], ["O", "32e", 0.2627, 0.2627, 0.2627]], "relaxed_in": "PBE", "starting_structure": "a measured one from the Crystallography Open Database"}, "notes_on_the_results": {"notes": ["Electronic permittivity ε∞, with the ions held: 2.79. Well below the gap and above the vibrations, the mean gives a refractive index of 1.671.", "Born charges in e, as means over directions: Na +1.25 (principal values +0.79, +1.49 and +1.49), W +3.15, O −1.41 (principal values −2.52, −0.86 and −0.86).", "Static permittivity, with the ions free and the cell held: 6.42. Of the 3.63 that the ions add to the mean, 1.47 comes from the vibration at 153 cm⁻¹ (kinetic energy 83% Na and 15% W), 1.04 from that at 207 cm⁻¹ (97% Na) and 0.66 from that at 285 cm⁻¹ (86% O). The polar vibrations' mean frequency, weighted by what each adds and taken over inverse squares, is 195 cm⁻¹.", "Optical vibrations at Γ, without the longitudinal shift, in cm⁻¹: 86 (×3), 117 (×3), 153* (×3), 161 (×3), 184 (×2), 207* (×3), 219 (×3), 269, 285* (×3), 303 (×2), 363 (×3), 368 (×2), 787 (×3), 802* (×3), 901, 906. Those marked * are infrared-active. The lowest one's kinetic energy is 82% W and 18% O, and the highest one's 100% O. With the field that a long polar wave brings, the polar vibrations reach 869 cm⁻¹ at most, so the highest frequency is still the 906 of one that isn't polar."]}, "run_times": {"this_calculation": ["Our DFT code, PBE DFPT Γ-point phonons, permittivity and Born charges with their ground state (14 atoms, 4×4×4 k-mesh): 55 s on 4 vCPUs (AMD EPYC)."]}}